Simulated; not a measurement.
{"formula": "Ru2HfSi", "space_group": "P4/mmm", "property": "Mössbauer parameters", "of": {"nucleus": "99Ru"}, "method": {"name": "r²SCAN", "program": "dft", "known_error": "In our tests its isomer shifts missed 11 measured ones by 0.06 mm/s on average, of a range of 1.9."}, "notes": ["The parameters are for atoms at rest. Velocities are for the γ ray of 89.4 keV. The coupling is eQVzz, for the excited level's tabulated quadrupole moment Q of +231 mb (Stone, IAEA, INDC(NDS)-0833, 2021).", "The isomer shift is against Ru metal, from the density at the nucleus by a straight line that is fitted to the measured shifts of 11 sites. Four of those are complex ions, which we calculated in salts of our own choice. We haven't compared this nucleus's calculated couplings with measured ones.", "Spin–orbit coupling is left out, which can move the gradients at and beside Hf. In our tests it moved some heavy elements' by next to nothing, and Bi's in Bi₂Se₃ by over half.", "Where the asymmetry is near 1, the signs and Vzz's axis say little."], "structure": {"cell": {"a": 4.279, "c": 3.173}, "sites": [["Ru", "2e", 0, 0.5, 0.5], ["Hf", "1a", 0, 0, 0], ["Si", "1c", 0.5, 0.5, 0]], "relaxed_in": "r²SCAN", "starting_structure": "a calculated one from the Open Quantum Materials Database"}, "values": {"sites": {"Ru": {"isomer_shift_mm_per_s": -0.4, "quadrupole_coupling_mm_per_s": 0.35, "Vzz_1e21_V_per_m2": 4.51, "asymmetry": 0.92, "Vzz_axis": "along c"}}}, "ground_state": {"method": "r²SCAN", "program": "dft", "energy_above_hull_meV_per_atom": 70, "magnetic_order": "none"}, "notes_on_the_results": {"notes": ["By Löwdin's projections, Ru's d orbitals hold 7.50 electrons, and dxy + dx²−y² − (dxz + dyz)/2 − dz² is +0.01, with z along the axis of Vzz. These counts move charge from anions to cations, so they compare only between sites with like neighbours, and to about 0.03 electron. A positive imbalance makes Vzz more positive, but uneven p orbitals, which aren't counted, often outweigh it.", "The remaining notes are on the crystal's structure and ground state.", "The crystal lies 70 meV per atom above another structure of this formula, one from the Materials Project in space group Fm-3m."]}, "run_times": {"this_property": ["r²SCAN single point with electric field gradients (4 atoms, 16,900 k-points): 30 s on 16 vCPUs (Intel Xeon).", "r²SCAN single point with electric field gradients (4 atoms, 6,664 k-points): 31 s on 4 vCPUs (Intel Xeon).", "r²SCAN single point (4 atoms, 3,630 k-points): 36 s on 4 vCPUs (Intel Xeon).", "Together these used 12 vCPU-minutes."]}}